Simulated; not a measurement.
{"formula": "KNbO(P2O7)", "space_group": "P2_1/c", "property": "spin–orbit splittings at the band edges", "method": {"name": "r²SCAN with spin–orbit coupling", "program": "dft", "known_error": "In our tests on 11 semiconductors with no atom heavier than tellurium, r²SCAN's split-off energies were typically 5% under the measured ones (in Carrier and Wei, arXiv:cond-mat/0403409), while its gaps are usually too narrow, and its spin splittings have had only one test against measurement (Sakano et al., arXiv:1205.3005)."}, "notes": ["The bands, and so the gap, were made self-consistent with spin–orbit coupling, with no atom moved.", "The crystal has an inversion, which with time reversal keeps every level twofold, so no band's spins are split.", "Coordinates of k are in the reciprocal axes of the conventional cell.", "The remaining notes are on the crystal's structure and ground state.", "A real form can lie above another if it is made at high pressure or temperature. DFT can also misrank two forms, as r²SCAN puts rutile above anatase, and hcp Co above bcc.", "In a wide-gap oxide of Ti, V, Nb, Ta, Mo or W, the gap in r²SCAN is typically 0 to 15% below the measured edge of absorption, by our tests."], "caution": "The crystal's structure or ground state is in some doubt; see the notes after the results.", "structure": {"cell": {"a": 5.174, "b": 11.831, "c": 12.78, "beta": 113.04}, "sites": [["K", "4e", 0.1742, 0.1351, 0.4447], ["Nb", "4e", 0.4124, 0.1229, 0.1701], ["P", "4e", 0.1086, 0.6898, 0.8506], ["P", "4e", 0.1131, 0.0626, 0.8637], ["O", "4e", 0.0611, 0.1724, 0.7848], ["O", "4e", 0.0636, 0.2186, 0.1203], ["O", "4e", 0.1344, 0.5835, 0.9145], ["O", "4e", 0.177, 0.517, 0.6543], ["O", "4e", 0.2622, 0.5239, 0.3179], ["O", "4e", 0.2805, 0.1046, 0.9806], ["O", "4e", 0.3903, 0.7411, 0.8622], ["O", "4e", 0.4833, 0.6443, 0.186]], "relaxed_in": "r²SCAN", "starting_structure": "a measured one from the Crystallography Open Database"}, "values": {"r²SCAN_gap_without_the_coupling_eV": 3.96, "r²SCAN_gap_with_the_coupling_eV": 3.96, "valence_top_at": "near k = (0.17, 0.04, −0.33)", "conduction_bottom_at": "near k = (0, 0, 0.33)", "valence_spin_splitting_meV": 0, "valence_spin_splitting_coefficient_α_eV_Å": 0, "conduction_spin_splitting_meV": 0, "conduction_spin_splitting_coefficient_α_eV_Å": 0}, "ground_state": {"method": "r²SCAN", "program": "dft", "energy_above_hull_meV_per_atom": 8, "magnetic_order": "none"}, "notes_on_the_results": {"notes": ["Without the coupling, neither edge is a threefold level that lies clear of the other bands, so no split-off energy is given.", "The remaining notes are on the crystal's structure and ground state.", "The crystal lies 8 meV per atom above another structure of this formula, one from OQMD in space group C2/m."]}, "run_times": {"this_property": ["r²SCAN+SOC single point with band energies (48 atoms, 12 k-points, with a search for the band edges over many further k-points): 39 s on 16 vCPUs (AMD EPYC)."]}}